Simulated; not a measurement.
{"property": "energy of a planar fault", "host": "Pt", "host_structure": "fcc", "fault": "coherent twin boundary on (1 1 1)", "condition": "+3% of normal strain", "series": ["The coherent twin boundary on (1 1 1) in fcc Pt, by normal strain"], "definition": "The energy is the excess over the perfect crystal, for each unit of the fault's area. The strain lies along the normal, with the plane's lattice held. Every functional's energy is at r²SCAN's constant normal stress, and counts the work done against that, which is most of the strain's effect, so their agreement on it says little.", "method": "r²SCAN in our DFT code, with plane waves and PAW, in a periodic cell of 14 atoms with no vacuum, and two boundaries in its 33 Å. The stacking defines the structure, so none was searched for. The atoms and the cell relaxed along the normal, keeping the threefold symmetry. The plane waves faded out smoothly about a cutoff of 570 eV, with Gaussian smearing of 0.2 eV, and energies are taken to zero width. It was relaxed on 22×22×2 k-points, and its energy is on 40×40×4. Our DFT code's search for lower electronic states ran on each final structure, and included magnetic ones. PBEsol, RPBE and LDA repeated it as single points on r²SCAN's structures, at 330, 330 and 330 eV. The structures were scaled by 0.994 for PBEsol, 1.013 for RPBE and 0.988 for LDA, which brings the pure host to that functional's own volume. As one of a random few per cent, r²SCAN's single points were repeated in VASP 6.6.1, at 520 eV and from our DFT code's moments, on the coarser mesh and with our DFT code's change to the finer one added. There is no spin–orbit coupling, and no vibration or temperature. Neighbours are listed out to 3.40 Å, or to 1.22 times the nearest one's distance if that is more.", "known_errors": "Against measured intrinsic faults in eight fcc metals, three of them from compilations, the median error was 7% (11 mJ/m²) in r²SCAN, 9% in PBEsol and 21% in RPBE. Other stackings weren't checked, nor any hcp metal but Co. Cells half as long again moved 14 faults' energies by 1.2 mJ/m² (0.5%) on average, and at most by 9 (2.5%). A metal's expansion is an estimate, corrected by the finer mesh's stress and a guessed stiffness, and can differ by 0.05 Å from its relaxed structure's. The effect of strain or of carriers hasn't been checked against measurements.", "fault_energy_mJ_per_m2": {"r2SCAN": 120, "PBEsol": 120, "RPBE": 95.6, "LDA": 127, "r2SCAN in VASP": 118}, "agreement": "The methods agree on the sign. They span 31.4, or 27% of their mean size.", "at_the_fault_r2SCAN": {"energy_for_each_cell_of_the_plane_meV": 50.5, "area_of_that_cell_ang2": 6.73, "on_the_coarser_mesh_mJ_per_m2": 123, "expansion_along_the_normal_ang": 0.05, "layers_by_cubic_or_hexagonal_stacking": "ccchcccccchccc", "nearest_inequivalent_atoms": [{"element": "Pt", "height_ang": -4.71, "stacking": "cubic", "neighbours_ang": "6 Pt at 2.787, 6 Pt at 2.841", "bader_charge_e": 0.0}, {"element": "Pt", "height_ang": -2.37, "stacking": "cubic", "neighbours_ang": "6 Pt at 2.787, 3 Pt at 2.840, 3 Pt at 2.866", "bader_charge_e": 0.0}, {"element": "Pt", "height_ang": 0.0, "stacking": "hexagonal", "neighbours_ang": "6 Pt at 2.787, 6 Pt at 2.866", "bader_charge_e": -0.01}]}, "perfect_crystal_r2SCAN": {"space_group": "Fm-3m (225)", "unstrained_cell_to_which_the_indices_refer": {"a_ang": 3.942, "b_ang": 3.942, "c_ang": 3.942, "alpha": 90.0, "beta": 90.0, "gamma": 90.0}, "bulk_modulus_at_fixed_shape_and_sites_GPa": 271, "stress_xx_yy_zz_GPa_tension_positive": [6.1, 6.1, 9.3], "atoms": [{"element": "Pt", "neighbours_ang": "6 Pt at 2.787, 6 Pt at 2.843", "bader_charge_e": 0.0}]}, "structure_r2SCAN": {"space_group": "P6_3/mmc (194)", "cell_ang": [[2.787, 0.0, 0.0], [1.394, 2.414, 0.0], [0.0, 0.0, 32.907]], "atoms_ang": ["Pt 0.000 0.000 -0.046", "Pt 2.787 1.609 2.297", "Pt 1.394 0.805 4.637", "Pt 0.000 0.000 7.009", "Pt 1.394 0.805 9.381", "Pt 2.787 1.609 11.721", "Pt 0.000 0.000 14.063", "Pt 1.394 0.805 16.408", "Pt 2.787 1.609 18.750", "Pt 0.000 0.000 21.090", "Pt 1.394 0.805 23.462", "Pt 0.000 0.000 25.834", "Pt 2.787 1.609 28.174", "Pt 1.394 0.805 30.517"]}, "run_times": ["r²SCAN relaxation of the perfect crystal, in our DFT code (1 atoms): 16 s on 8 vCPUs (AMD EPYC).", "r²SCAN relaxation of a fault, with single points of it and of the perfect crystal, in our DFT code (14 atoms): 627 s on 16 vCPUs (AMD EPYC).", "PBEsol search for the perfect crystal's volume, in our DFT code (1 atoms): 5 s on 8 vCPUs (AMD EPYC).", "PBEsol single points on r²SCAN's structures, in our DFT code (14 atoms): 143 s on 16 vCPUs (AMD EPYC).", "RPBE search for the perfect crystal's volume, in our DFT code (1 atoms): 5 s on 8 vCPUs (AMD EPYC).", "RPBE single points on r²SCAN's structures, in our DFT code (14 atoms): 244 s on 16 vCPUs (Intel Xeon).", "LDA search for the perfect crystal's volume, in our DFT code (1 atoms): 4 s on 8 vCPUs (AMD EPYC).", "LDA single points on r²SCAN's structures, in our DFT code (14 atoms): 283 s on 16 vCPUs (Intel Xeon)."]}